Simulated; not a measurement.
{"formula": "C12H20N4O2", "space_group": "P-1", "property": "Bader charges", "method": {"name": "r²SCAN+rVV10, with Bader's analysis of the density", "program": "our DFT code", "known_error": "In our tests on over 100 crystals, our DFT code's and VASP's mean charges of an element differed by 0.01 e in the median, and by about 0.3 e at most, in perchlorates, where our DFT code's match a calculation with all the electrons."}, "notes": ["Sites are numbered by element in the order of the structure's list, and are given only where an element's atoms differ by 0.05 e or more.", "A Bader charge is not an oxidation state: in a salt it's usually smaller, and in an alloy it also counts how the atoms share the space.", "Our own script averages the atoms' charges, and gives any maximum of the density on a bond between two like atoms of a non-metal or metalloid to those atoms.", "The remaining notes are on the crystal's structure and ground state.", "In a crystal of molecules, the gap in r²SCAN+rVV10 was typically 35 to 45% narrower than by G₀W₀ in our tests."], "structure": {"cell": {"a": 6.147, "b": 8.994, "c": 10.992, "alpha": 86.6, "beta": 86.95, "gamma": 88.41}, "sites": [["C", "2i", 0.007, 0.1171, 0.1379], ["C", "2i", 0.0175, 0.4783, 0.785], ["C", "2i", 0.0619, 0.7789, 0.9651], ["C", "2i", 0.1912, 0.9697, 0.809], ["C", "2i", 0.189, 0.869, 0.4024], ["C", "2i", 0.2527, 0.6151, 0.5], ["C", "2i", 0.2819, 0.6492, 0.0876], ["C", "2i", 0.2819, 0.752, 0.9881], ["C", "2i", 0.3363, 0.7724, 0.4829], ["C", "2i", 0.4278, 0.792, 0.6956], ["C", "2i", 0.4295, 0.2204, 0.568], ["C", "2i", 0.4672, 0.8157, 0.9115], ["H", "2i", 0.0229, 0.8718, 0.4427], ["H", "2i", 0.0764, 0.1782, 0.2094], ["H", "2i", 0.0976, 0.4146, 0.713], ["H", "2i", 0.1346, 0.5515, 0.8207], ["H", "2i", 0.1136, 0.4526, 0.2529], ["H", "2i", 0.0804, 0.6176, 0.5302], ["H", "2i", 0.1323, 0.0367, 0.1076], ["H", "2i", 0.1572, 0.0252, 0.7217], ["H", "2i", 0.1883, 0.8226, 0.3128], ["H", "2i", 0.2304, 0.0554, 0.8704], ["H", "2i", 0.247, 0.9829, 0.39], ["H", "2i", 0.2705, 0.5615, 0.4134], ["H", "2i", 0.345, 0.5491, 0.5666], ["H", "2i", 0.3212, 0.293, 0.515], ["H", "2i", 0.3749, 0.106, 0.5685], ["H", "2i", 0.4439, 0.4912, 0.1947], ["H", "2i", 0.4242, 0.2539, 0.6621], ["H", "2i", 0.3982, 0.3841, 0.8913], ["H", "2i", 0.403, 0.2666, 0.105], ["H", "2i", 0.4586, 0.0917, 0.0466], ["O", "2i", 0.3113, 0.843, 0.6013], ["O", "2i", 0.4384, 0.3123, 0.3077], ["N", "2i", 0.0697, 0.3016, 0.9578], ["N", "2i", 0.0699, 0.6198, 0.1173], ["N", "2i", 0.3848, 0.8726, 0.7951], ["N", "2i", 0.4543, 0.594, 0.1514]], "relaxed_in": "r²SCAN+rVV10", "starting_structure": "a measured one from the Crystallography Open Database"}, "values": {"mean_charges_e": {"C": 0.42, "H": 0.08, "O": -1.22, "N": -1.05}, "charges_of_unlike_sites_e": {"C1": 0.02, "C2": 0.35, "C3": 0.51, "C4": 0.36, "C5": -0.01, "C6": -0.03, "C7": 0.96, "C8": -0.03, "C9": 0.45, "C10": 2.12, "C11": -0.04, "C12": 0.38, "H1": 0.02, "H2": 0.03, "H3": 0.04, "H4": 0.06, "H5": 0.07, "H6": 0.01, "H7": 0.03, "H8": 0.06, "H9": 0.03, "H10": 0.05, "H11": 0.02, "H12": 0.03, "H13": 0.04, "H14": 0.04, "H15": 0.03, "H16": 0.47, "H17": 0.04, "H18": 0.46, "H19": 0.08, "H20": 0.02, "O1": -1.15, "O2": -1.28, "N1": -0.79, "N2": -0.9, "N3": -1.24, "N4": -1.28}, "mean_basin_volumes_Å3": {"C": 8.0, "H": 6.0, "O": 14.8, "N": 13.5}}, "ground_state": {"method": "r²SCAN+rVV10", "program": "our DFT code", "energy_above_hull_meV_per_atom": 146, "magnetic_order": "none"}, "notes_on_the_results": {"notes": ["The remaining notes are on the crystal's structure and ground state.", "Its volume ends 8% smaller than in the measured structure from which it began. The calculation leaves out thermal and zero-point expansion."]}, "run_times": {"this_property": ["Our DFT code, r²SCAN+rVV10 single point with Bader charges (76 atoms, 72 k-points): 56 s on 16 vCPUs (Intel Xeon)."]}}